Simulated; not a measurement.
{"formula": "C9H12N4O3", "space_group": "P-1", "property": "relaxed structure and formation energy", "method": {"name": "r²SCAN+rVV10", "program": "dft", "known_error": "On molecular and organic crystals with hydrogen in our tests, none with a Hubbard U, it put 14 formation energies 0.1 eV per atom below their measured enthalpies, and made volumes 5% too small, on average. Its competing phases and elements may have used any of our builds. Put on one zero, their energies agreed within 0.13 meV per atom in nine of ten, but about one magnetic run in fifty ended in another state."}, "notes": ["The hull is built from a list of measured and predicted phases of these elements, in the same method. Most of those were relaxed by a learned potential and then loosely by DFT, which in a few left the potential's cell as it was.", "The formation energy leaves out zero-point energy, which matters with so much hydrogen, and in our tests those of compounds rich in N–H bonds lay 0.06 to 0.19 eV per atom below their measured enthalpies.", "The cohesive energy is relative to free atoms, and not to free molecules.", "An organic compound can lie far above the hull and still keep, since its bonds change only over high barriers.", "The groups are judged by their atoms' distances, and leave out bonds to metals.", "A label such as C1 counts that element's sites, in the structure's order.", "The formation energy is relative to graphite, H₂ molecules, O₂ molecules and N₂ molecules.", "Our list of phases has no other structure of this formula, so none was compared.", "In a crystal of molecules, the gap in r²SCAN+rVV10 was typically 35 to 45% narrower than by G₀W₀ in our tests."], "values": {"formation_energy_eV_per_atom": -0.327, "energy_above_hull_meV_per_atom": 155, "cohesive_energy_eV_per_atom": 4.8, "band_gap_eV": 4.3, "gap_is_direct": false, "least_direct_gap_eV": 4.34, "density_g_per_cm3": 1.52, "volume_Å3_per_atom": 8.75, "magnetic_order": "none", "covalent_groups_of_non_metals_per_formula_unit": {"C9H10N4O2": 1, "H2O": 1}, "dimensions_of_bonding": 0, "is_polar": false, "nearest_neighbours_Å": {"H–O": 0.99, "H–N": 1.04, "C–H": 1.07, "C–O": 1.25, "C–N": 1.33}, "neighbours": {"C1 and C5": "2 N at 1.33 to 1.35 Å (108 to 111° apart) and 1 C at 1.50 Å", "C2, C3, C4 and C6": "1 H at 1.07 to 1.08 Å, 1 C at 1.36 to 1.37 Å and 1 N at 1.37 to 1.38 Å (C–C–N 106 to 109°)", "C7": "1 H at 1.09 Å and 3 C (2 at 1.50 and 1 at 1.53 Å)", "C8": "2 H at 1.09 Å (107° apart) and 2 C at 1.53 Å (C–C–C 112°)", "C9": "2 O at 1.25 and 1.26 Å (125° apart) and 1 C at 1.53 Å", "H1": "1 N at 1.07 Å, facing 1 N at 1.65 Å (N–H···N 167°)", "H2 and H7": "1 N at 1.04 to 1.07 Å, facing 1 O at 1.53 to 1.69 Å (N–H···O 177°)", "H3, H4, H5, H6, H8, H9 and H12": "1 C at 1.07 to 1.09 Å", "H10 and H11": "1 O at 0.99 Å, facing 1 O at 1.67 to 1.71 Å (O–H···O 157 to 169°)", "O1": "2 H at 0.99 Å (110° apart)", "O2 and O3": "1 C at 1.25 to 1.26 Å", "N1, N2 and N4": "1 H at 1.04 to 1.07 Å and 2 C at 1.33 to 1.38 Å (C–N–C 108 to 109°)", "N3": "2 C at 1.33 and 1.37 Å (106° apart)"}, "lowest_mixture_of_other_formulas": [{"formula": "NH4CH2O2N", "space_group": "Ibam", "share_of_atoms": 0.589, "formation_energy_eV_per_atom": -0.731, "structure_is_from": "the Materials Project"}, {"formula": "C", "share_of_atoms": 0.268}, {"formula": "NH3", "space_group": "P2_13", "share_of_atoms": 0.143, "formation_energy_eV_per_atom": -0.365, "structure_is_from": "the Materials Project"}], "energy_above_that_mixture_meV_per_atom": 155}, "structure": {"cell": {"a": 6.962, "b": 7.342, "c": 9.767, "alpha": 84.6, "beta": 90.12, "gamma": 80.4}, "sites": [["C", "2i", 0.0761, 0.1239, 0.2568], ["C", "2i", 0.1272, 0.7948, 0.5784], ["C", "2i", 0.1685, 0.3725, 0.8337], ["C", "2i", 0.2089, 0.91, 0.6537], ["C", "2i", 0.2245, 0.245, 0.0418], ["C", "2i", 0.2301, 0.5015, 0.9077], ["C", "2i", 0.2514, 0.108, 0.1673], ["C", "2i", 0.3085, 0.908, 0.1307], ["C", "2i", 0.3744, 0.7735, 0.2573], ["H", "2i", 0.1053, 0.0478, 0.8317], ["H", "2i", 0.156, 0.2923, 0.4074], ["H", "2i", 0.1319, 0.3828, 0.7255], ["H", "2i", 0.1798, 0.7246, 0.4908], ["H", "2i", 0.1891, 0.8624, 0.0779], ["H", "2i", 0.2571, 0.6399, 0.8782], ["H", "2i", 0.3034, 0.4869, 0.1213], ["H", "2i", 0.3423, 0.9663, 0.6413], ["H", "2i", 0.3689, 0.1409, 0.2303], ["H", "2i", 0.3577, 0.4657, 0.4022], ["H", "2i", 0.4113, 0.3118, 0.5327], ["H", "2i", 0.4311, 0.8997, 0.0604], ["O", "2i", 0.3041, 0.3887, 0.4759], ["O", "2i", 0.3556, 0.606, 0.2525], ["O", "2i", 0.4439, 0.8376, 0.3572], ["N", "2i", 0.0488, 0.224, 0.3641], ["N", "2i", 0.0798, 0.9582, 0.7562], ["N", "2i", 0.1652, 0.2127, 0.9185], ["N", "2i", 0.2652, 0.4189, 0.039]], "relaxed_in": "r²SCAN+rVV10", "before_relaxation": {"source": "a measured one from the Crystallography Open Database", "space_group": "P-1", "cell": {"a": 7.155, "b": 7.322, "c": 10.029, "alpha": 84.86, "beta": 89.96, "gamma": 80.28}, "sites": [["C", "2i", 0.0737, 0.12, 0.2546], ["C", "2i", 0.1302, 0.8027, 0.5878], ["C", "2i", 0.172, 0.3683, 0.849], ["C", "2i", 0.2067, 0.9101, 0.6653], ["C", "2i", 0.2251, 0.2392, 0.0485], ["C", "2i", 0.2328, 0.4936, 0.9192], ["C", "2i", 0.2498, 0.1028, 0.1715], ["C", "2i", 0.311, 0.9025, 0.137], ["C", "2i", 0.3725, 0.768, 0.2608], ["H", "2i", 0.096, 0.035, 0.836], ["H", "2i", 0.135, 0.284, 0.398], ["H", "2i", 0.137, 0.388, 0.755], ["H", "2i", 0.188, 0.747, 0.51], ["H", "2i", 0.217, 0.852, 0.088], ["H", "2i", 0.249, 0.619, 0.886], ["H", "2i", 0.316, 0.465, 0.123], ["H", "2i", 0.33, 0.948, 0.654], ["H", "2i", 0.343, 0.145, 0.227], ["H", "2i", 0.359, 0.431, 0.396], ["H", "2i", 0.406, 0.298, 0.518], ["H", "2i", 0.413, 0.892, 0.073], ["O", "2i", 0.302, 0.3749, 0.4704], ["O", "2i", 0.3515, 0.6023, 0.2557], ["O", "2i", 0.4408, 0.8315, 0.356], ["N", "2i", 0.0461, 0.2141, 0.3613], ["N", "2i", 0.0782, 0.958, 0.7646], ["N", "2i", 0.166, 0.2063, 0.9299], ["N", "2i", 0.2684, 0.4106, 0.0477]]}}, "measured": ["Measured at an unlisted temperature: a = 7.155 Å, b = 7.322 Å, c = 10.029 Å, α = 84.86°, β = 89.96° and γ = 80.28° (Gimeno et al., Acta Crystallographica C, 1992; COD 2000619). The relaxed volume is 5.0% smaller. In the measured cell, the relaxed fractional coordinates put every atom but H within 0.16 Å of its measured place, and every H within 0.31 Å. A measured place of H is often rough, above all where it was found with X-rays, which hardly see H and put it too near the atom that it is bonded to."], "notes_on_the_results": {"notes": ["DFT reaches this structure both by itself and after a learned potential has taken the relaxation's first steps. No distortion of lower symmetry was looked for, except any that an order of spins or orbitals brings, so the crystal may be unstable against one.", "The strongest bonds, judged by their lengths, form separate C₉H₁₀O₂N₄ and H₂O groups, and the shortest contact between those is H–O at 1.53 Å. Between atoms other than H it is O–N at 2.60 Å.", "No moments survive from a start with parallel spins.", "The band gap is indirect, from the zone-boundary point k = (0, 0, 0.5) to the zone-boundary point k = (0.5, 0.5, 0). The least direct gap lies at a point near k = (0.1, 0.45, −0.16). Here k is in the reciprocal axes of the conventional cell."]}, "run_times": {"relaxation_and_ground_state": ["The learned potential PET-MAD, first guess at the structure, which DFT may not use (56 atoms): 40 s on 4 vCPUs (AMD EPYC).", "r²SCAN+rVV10 single point, 2 runs (56 atoms, 24 k-points, spin-polarised): 11 to 13 s each on 16 vCPUs (AMD EPYC).", "r²SCAN+rVV10 relaxation, 3 runs (56 atoms): from 19 s (12 k-points, 13 steps) to 22 s (24 k-points, 13 steps) on 16 vCPUs (AMD EPYC), summing to 62 s.", "r²SCAN+rVV10 single point with band energies, 2 runs (56 atoms, 24 k-points): 17 s (bands at 60 k-points) and 26 s (bands at 108 k-points) on 16 vCPUs (AMD EPYC).", "Together these used 37 vCPU-minutes."]}}